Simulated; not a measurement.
{"formula": "HfZn", "space_group": "Pm-3m", "property": "Bader charges", "method": {"name": "r²SCAN, with Bader's analysis of the density", "program": "our DFT code", "known_error": "In our tests on over 100 crystals, our DFT code's and VASP's mean charges of an element differed by 0.01 e in the median, and by about 0.3 e at most, in perchlorates, where our DFT code's match a calculation with all the electrons."}, "notes": ["A Bader charge is not an oxidation state: in a salt it's usually smaller, and in an alloy it also counts how the atoms share the space.", "Our own script averages the atoms' charges, and gives any maximum of the density on a bond between two like atoms of a non-metal or metalloid to those atoms.", "Electrons between the atoms, as in an electride, count as an atom's unless the density has a maximum there.", "The values leave out spin–orbit coupling."], "structure": {"cell": {"a": 3.279}, "sites": [["Hf", "1a", 0, 0, 0], ["Zn", "1b", 0.5, 0.5, 0.5]], "relaxed_in": "r²SCAN", "starting_structure": "a calculated one from the Open Quantum Materials Database"}, "values": {"mean_charges_e": {"Hf": 1.06, "Zn": -1.06}, "mean_basin_volumes_Å3": {"Hf": 16.7, "Zn": 18.6}}, "ground_state": {"method": "r²SCAN", "program": "our DFT code", "energy_above_hull_meV_per_atom": 11, "magnetic_order": "none"}, "notes_on_the_results": {"notes": ["The remaining notes are on the crystal's structure and ground state.", "The crystal's relaxation began in space group P4/mmm with 2 atoms in the primitive cell, and ended within 0.03 Å of the higher symmetry of space group Pm-3m."]}, "run_times": {"this_property": ["Our DFT code, r²SCAN single point with Bader charges (2 atoms, 5,488 k-points): 3 s on 4 vCPUs (AMD EPYC)."]}}